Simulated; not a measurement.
{"material": "Cu(001) on In₂O₃(0001) (corundum structure)", "family": "metal films on oxides and halides", "design": {"metal": "Cu(001)", "substrate": "rh-In2O3(0001)"}, "interface": "Cu(001) on In₂O₃(0001) (corundum structure)", "metal_structure": "fcc", "model": "A clean film on a clean face, at 0 K. It is strained to a common cell with at least six of its atoms to a layer, and never to a smaller one or a multiple of that, even where the two lattices match, so it usually meets the face at many different sites. The work of adhesion is the work to part them, or twice the metal's surface energy if that is less. The contact angle follows from it by the Young–Dupré equation.", "method": "r²SCAN+rVV10 with PAW at 450 eV, in the DFT code. The learned potential PET-MAD searched for the face's reconstruction and the film's placing, and DFT relaxed the lowest that it found, with the ceramic's lower half held and the film's outer layers rigid. There is no dipole correction. Each material's crystal and surface energy, and an insulator's band edges, were calculated once beforehand, and aren't among this design's timed runs.", "check_against_measurements": {"summary": "The work of adhesion was compared with published wetting, mostly read at second hand (Harding 1970, Ogino 1973, Li 1992, Gladkikh 2015, and others). Nearly all is of liquid drops, whose works were divided by 0.78, the median ratio of the liquids' measured tensions to the calculated surface energies. On 46 pairs, changes were 0.73 J/m² off, against 0.84 for predicting none, but changes of substrate alone were no better than predicting none, and Fe, Co and Ni on silica came out about 1 J/m² too low. So the least change is supported only for a change of metal. A single contact angle, fitted to all pairs, does better, at 0.60. Pairs that reacted in the laboratory were left out, though some are allowed here, such as Ti on MgO. The angle was not scored, and the height and the barrier are unchecked. Three pairs that were found later, on Y₂O₃ and BaTiO₃, were missed by 0.4 to 0.6 J/m², and leave those figures nearly as they are. Only 16 of the listed crystals were compared, so the rest are unchecked, as are films of Sb, Bi and compounds.", "properties": {"work of adhesion": {"bar": "missed, with an error in a change of 0.73 J/m² where at most 0.45 was allowed, and 73% of signs right where 80% were needed", "least_change_taken_as_resolved": "0.8 J/m²"}}, "failed": {"a work of adhesion's change between two substrates": "an error in a change of 0.68 J/m², against a bar of 0.45 and 0.60 for predicting no change"}}, "warnings": ["A barrier below about 1 eV may be no barrier at all, since r²SCAN's Fermi level stops near its own conduction edge, which lies up to 0.8 eV below HSE06's."], "caution": "Some of these results are doubtful; see the notes after them.", "work_of_adhesion_J_per_m2": 1.46, "work_to_part_J_per_m2": 1.46, "work_to_part_before_sides_relax_J_per_m2": 2.31, "work_to_part_by_PET_MAD_J_per_m2": 1.17, "given_back_as_sides_relax_J_per_m2": {"film": 0.51, "ceramic": 0.34}, "contact_angle_degrees": 106, "metal_surface_energy_J_per_m2": 2.02, "ceramic_surface_energy_mean_of_both_faces_J_per_m2": 1.58, "first_layer_above_highest_ceramic_atom_angstrom": 1.37, "first_layer_to_nearest_ceramic_atom": {"Cu–In": {"least_angstrom": 2.43, "mean_angstrom": 2.77, "film_atoms": 15, "film_atoms_near_the_least": 8, "near_means_within_angstrom": 0.35}, "Cu–O": {"least_angstrom": 1.98, "mean_angstrom": 2.37, "film_atoms": 15, "film_atoms_near_the_least": 11, "near_means_within_angstrom": 0.35}}, "in_the_top_angstrom_of_a_cell_of_the_bare_face": "1 In and 3 O", "area_angstrom2": 104.7, "film_principal_strains": [0.0696, 0.0292], "angle_as_laid_between_film_shortest_in_plane_bond_and_face_shortest_repeat_degrees": 13.9, "k_mesh": [3, 3, 1], "electron_barrier_with_HSE06_edges_eV": -0.48, "ceramic_HSE06_gap_on_its_mesh_eV": 2.8, "barrier_range_over_the_middle_atoms_eV": 0.3, "barrier_definition": "The bulk's HSE06 conduction edge, lined up on the electrostatic potential at the slab's middle atoms, less the slab's r²SCAN+rVV10 Fermi level. The range is the span of those atoms' line-ups. That span is between single sites of a thin, relaxed slab, and isn't the mean's error. In 173 test designs the innermost atoms alone moved the mean by at most about 0.25 eV.", "bulk_HSE06_and_r2SCAN_edges_seconds_on_16_CPUs": 55, "structure_relaxed_by_PET_MAD": {"cell_angstrom": [[5.497, 9.522, 0.0], [-10.995, 0.0, 0.0], [0.0, 0.0, 25.94]], "elements": ["In", "In", "In", "In", "O", "O", "O", "O", "O", "O", "O", "O", "O", "O", "O", "O", "In", "In", "In", "In", "In", "In", "In", "In", "O", "O", "O", "O", "O", "O", "O", "O", "O", "O", "O", "O", "In", "In", "In", "In", "In", "In", "In", "In", "O", "O", "O", "O", "O", "O", "O", "O", "O", "O", "O", "O", "In", "In", "In", "In", "In", "In", "In", "In", "O", "O", "O", "O", "O", "O", "O", "O", "O", "O", "O", "O", "In", "In", "In", "In", "Cu", "Cu", "Cu", "Cu", "Cu", "Cu", "Cu", "Cu", "Cu", "Cu", "Cu", "Cu", "Cu", "Cu", "Cu", "Cu", "Cu", "Cu", "Cu", "Cu", "Cu", "Cu", "Cu", "Cu", "Cu", "Cu", "Cu", "Cu", "Cu", "Cu", "Cu", "Cu", "Cu", "Cu", "Cu", "Cu", "Cu", "Cu", "Cu", "Cu", "Cu", "Cu", "Cu", "Cu", "Cu", "Cu", "Cu", "Cu", "Cu", "Cu", "Cu", "Cu", "Cu", "Cu", "Cu", "Cu", "Cu", "Cu", "Cu", "Cu"], "positions_angstrom": [[-2.75, 1.589, 5.5], [-0.002, 6.35, 5.5], [-8.248, 1.589, 5.5], [-5.499, 6.35, 5.5], [0.769, 1.693, 5.641], [3.518, 6.454, 5.641], [-4.728, 1.693, 5.641], [-1.98, 6.454, 5.641], [0.897, 4.583, 5.643], [3.646, 9.344, 5.643], [-4.6, 4.583, 5.643], [-1.851, 9.344, 5.643], [-1.669, 3.248, 5.644], [1.08, 8.009, 5.644], [-7.166, 3.248, 5.644], [-4.418, 8.009, 5.644], [-5.498, 0.001, 6.588], [-2.749, 4.762, 6.588], [-0.0, 0.001, 6.588], [2.748, 4.762, 6.588], [-0.0, 3.174, 7.047], [2.749, 7.935, 7.047], [-5.497, 3.174, 7.047], [-2.749, 7.935, 7.047], [-0.834, 1.441, 8.082], [1.915, 6.201, 8.082], [-6.331, 1.441, 8.082], [-3.582, 6.201, 8.082], [-3.579, 3.316, 8.079], [-0.83, 8.077, 8.079], [-9.076, 3.316, 8.079], [-6.328, 8.077, 8.079], [-1.084, 4.764, 8.082], [-3.833, 0.003, 8.082], [-6.582, 4.764, 8.082], [-9.33, 0.003, 8.082], [-2.749, 1.587, 8.978], [-0.0, 6.348, 8.978], [-8.246, 1.587, 8.978], [-5.497, 6.348, 8.978], [-5.495, 0.01, 9.605], [-2.748, 4.751, 9.622], [-0.004, 0.0, 9.606], [2.755, 4.756, 9.608], [-1.909, 0.158, 10.562], [0.856, 4.886, 10.598], [-7.387, 0.108, 10.589], [-4.677, 4.92, 10.537], [-1.875, 3.026, 10.538], [0.791, 7.805, 10.598], [-7.393, 3.02, 10.53], [-4.689, 7.819, 10.635], [-4.399, 1.6, 10.564], [-1.674, 6.339, 10.558], [-9.894, 1.554, 10.584], [-7.191, 6.355, 10.563], [0.024, 3.142, 11.573], [2.721, 7.964, 11.534], [-5.474, 3.195, 11.532], [-2.76, 7.894, 11.581], [-2.709, 1.656, 11.997], [-0.042, 6.284, 12.007], [-8.188, 1.589, 11.981], [-5.537, 6.304, 12.015], [-0.785, 4.59, 13.044], [2.026, 9.503, 13.011], [-6.342, 4.634, 13.005], [-3.346, 9.425, 13.086], [-0.842, 1.716, 13.024], [1.734, 6.661, 13.077], [-6.331, 1.786, 12.983], [-3.739, 6.502, 13.079], [1.717, 3.046, 13.029], [4.351, 7.83, 13.006], [-3.774, 3.183, 13.01], [-1.144, 7.715, 13.098], [-0.017, 9.43, 13.37], [-2.734, 4.812, 13.857], [-5.39, 9.432, 13.346], [-8.344, 4.845, 13.449], [-2.522, 9.505, 15.125], [-0.955, 12.168, 14.893], [-3.5, 12.042, 15.086], [-5.935, 11.303, 15.159], [-8.326, 10.011, 14.964], [0.259, 10.069, 15.718], [1.27, 16.111, 15.104], [-1.049, 14.878, 15.304], [-3.682, 14.46, 15.805], [-5.935, 13.901, 15.055], [1.525, 12.269, 14.928], [-4.944, 8.834, 15.747], [-1.64, 17.311, 15.044], [-4.29, 16.924, 15.154], [4.011, 16.574, 15.069], [-0.709, 8.362, 16.962], [1.183, 11.634, 17.119], [-1.541, 10.94, 16.955], [-3.973, 10.506, 16.969], [-6.737, 9.776, 16.918], [-9.071, 8.958, 17.0], [3.037, 14.83, 16.694], [0.625, 14.042, 16.814], [-1.968, 13.333, 16.921], [-4.909, 12.81, 16.975], [-7.444, 12.322, 16.781], [2.354, 17.303, 16.954], [-0.25, 16.52, 16.989], [-2.71, 16.162, 16.972], [-5.515, 15.48, 16.931], [-2.323, 9.373, 18.66], [-0.491, 12.547, 18.66], [-3.056, 11.912, 18.66], [-5.622, 11.277, 18.66], [-8.187, 10.643, 18.66], [0.242, 10.008, 18.66], [1.342, 15.721, 18.66], [-1.224, 15.086, 18.66], [-3.789, 14.451, 18.66], [-6.355, 13.816, 18.66], [2.075, 13.182, 18.66], [-4.889, 8.738, 18.66], [-1.957, 17.625, 18.66], [-4.522, 16.99, 18.66], [3.907, 16.356, 18.66], [-0.674, 8.421, 20.44], [1.158, 11.595, 20.44], [-1.407, 10.96, 20.44], [-3.972, 10.325, 20.44], [-6.538, 9.69, 20.44], [-9.103, 9.056, 20.44], [2.991, 14.769, 20.44], [0.426, 14.134, 20.44], [-2.14, 13.499, 20.44], [-4.705, 12.864, 20.44], [-7.271, 12.23, 20.44], [2.258, 17.308, 20.44], [-0.308, 16.673, 20.44], [-2.873, 16.038, 20.44], [-5.438, 15.403, 20.44]]}, "structure_relaxed_by_DFT": {"cell_angstrom": [[5.497, 9.522, 0.0], [-10.995, 0.0, 0.0], [0.0, 0.0, 25.94]], "elements": ["In", "In", "In", "In", "O", "O", "O", "O", "O", "O", "O", "O", "O", "O", "O", "O", "In", "In", "In", "In", "In", "In", "In", "In", "O", "O", "O", "O", "O", "O", "O", "O", "O", "O", "O", "O", "In", "In", "In", "In", "In", "In", "In", "In", "O", "O", "O", "O", "O", "O", "O", "O", "O", "O", "O", "O", "In", "In", "In", "In", "In", "In", "In", "In", "O", "O", "O", "O", "O", "O", "O", "O", "O", "O", "O", "O", "In", "In", "In", "In", "Cu", "Cu", "Cu", "Cu", "Cu", "Cu", "Cu", "Cu", "Cu", "Cu", "Cu", "Cu", "Cu", "Cu", "Cu", "Cu", "Cu", "Cu", "Cu", "Cu", "Cu", "Cu", "Cu", "Cu", "Cu", "Cu", "Cu", "Cu", "Cu", "Cu", "Cu", "Cu", "Cu", "Cu", "Cu", "Cu", "Cu", "Cu", "Cu", "Cu", "Cu", "Cu", "Cu", "Cu", "Cu", "Cu", "Cu", "Cu", "Cu", "Cu", "Cu", "Cu", "Cu", "Cu", "Cu", "Cu", "Cu", "Cu", "Cu", "Cu"], "positions_angstrom": [[-2.75, 1.589, 5.5], [-0.002, 6.35, 5.5], [-8.248, 1.589, 5.5], [-5.499, 6.35, 5.5], [0.769, 1.693, 5.641], [3.518, 6.454, 5.641], [-4.728, 1.693, 5.641], [-1.98, 6.454, 5.641], [0.897, 4.583, 5.643], [3.646, 9.344, 5.643], [-4.6, 4.583, 5.643], [-1.851, 9.344, 5.643], [-1.669, 3.248, 5.644], [1.08, 8.009, 5.644], [-7.166, 3.248, 5.644], [-4.418, 8.009, 5.644], [-5.498, 0.001, 6.588], [-2.749, 4.762, 6.588], [-0.0, 0.001, 6.588], [2.748, 4.762, 6.588], [-0.0, 3.174, 7.047], [2.749, 7.935, 7.047], [-5.497, 3.174, 7.047], [-2.749, 7.935, 7.047], [-0.834, 1.441, 8.082], [1.915, 6.201, 8.082], [-6.331, 1.441, 8.082], [-3.582, 6.201, 8.082], [-3.579, 3.316, 8.079], [-0.83, 8.077, 8.079], [-9.076, 3.316, 8.079], [-6.328, 8.077, 8.079], [-1.084, 4.764, 8.082], [-3.833, 0.003, 8.082], [-6.582, 4.764, 8.082], [-9.33, 0.003, 8.082], [-2.749, 1.587, 8.978], [0.0, 6.348, 8.978], [-8.246, 1.587, 8.978], [-5.497, 6.348, 8.978], [-5.493, 0.01, 9.616], [-2.745, 4.749, 9.632], [-0.003, -0.001, 9.616], [2.757, 4.754, 9.618], [-1.913, 0.156, 10.544], [0.853, 4.883, 10.582], [-7.388, 0.105, 10.575], [-4.674, 4.92, 10.517], [-1.868, 3.023, 10.524], [0.793, 7.799, 10.58], [-7.389, 3.009, 10.505], [-4.682, 7.811, 10.613], [-4.393, 1.602, 10.548], [-1.671, 6.337, 10.549], [-9.888, 1.552, 10.573], [-7.193, 6.362, 10.543], [0.031, 3.137, 11.577], [2.716, 7.967, 11.535], [-5.469, 3.191, 11.523], [-2.76, 7.892, 11.581], [-2.701, 1.655, 11.994], [-0.035, 6.277, 12.004], [-8.175, 1.59, 11.981], [-5.54, 6.303, 12.006], [-0.781, 4.585, 13.036], [2.023, 9.509, 12.996], [-6.332, 4.61, 12.935], [-3.332, 9.425, 13.073], [-0.835, 1.715, 13.009], [1.737, 6.664, 13.066], [-6.321, 1.789, 12.982], [-3.752, 6.511, 13.073], [1.727, 3.05, 13.01], [4.35, 7.83, 12.981], [-3.756, 3.195, 12.988], [-1.15, 7.696, 13.082], [-0.026, 9.42, 13.392], [-2.732, 4.831, 13.835], [-5.385, 9.43, 13.348], [-8.312, 4.846, 13.44], [-2.506, 9.49, 15.11], [-0.908, 12.242, 14.884], [-3.45, 12.06, 15.076], [-5.878, 11.282, 15.178], [-8.312, 10.019, 14.944], [0.27, 10.09, 15.707], [1.213, 16.052, 15.124], [-1.15, 14.933, 15.4], [-3.722, 14.484, 15.756], [-5.969, 13.858, 15.064], [1.566, 12.256, 14.906], [-4.914, 8.815, 15.718], [-1.634, 17.341, 15.033], [-4.299, 16.94, 15.134], [3.995, 16.554, 15.041], [-0.712, 8.365, 16.909], [1.19, 11.644, 17.087], [-1.542, 10.95, 16.912], [-3.972, 10.497, 16.93], [-6.72, 9.744, 16.892], [-9.07, 8.969, 16.971], [3.017, 14.8, 16.65], [0.587, 14.037, 16.779], [-2.043, 13.326, 16.916], [-4.868, 12.816, 16.964], [-7.418, 12.298, 16.764], [2.358, 17.287, 16.924], [-0.272, 16.57, 16.997], [-2.741, 16.162, 16.945], [-5.534, 15.48, 16.902], [-2.327, 9.371, 18.608], [-0.495, 12.545, 18.608], [-3.06, 11.91, 18.608], [-5.626, 11.275, 18.608], [-8.191, 10.64, 18.608], [0.238, 10.006, 18.608], [1.338, 15.719, 18.608], [-1.228, 15.084, 18.608], [-3.793, 14.449, 18.608], [-6.359, 13.814, 18.608], [2.071, 13.18, 18.608], [-4.893, 8.736, 18.608], [-1.961, 17.623, 18.608], [-4.526, 16.988, 18.608], [3.903, 16.353, 18.608], [-0.678, 8.419, 20.389], [1.154, 11.593, 20.389], [-1.411, 10.958, 20.389], [-3.976, 10.323, 20.389], [-6.542, 9.688, 20.389], [-9.107, 9.054, 20.389], [2.987, 14.766, 20.389], [0.422, 14.132, 20.389], [-2.144, 13.497, 20.389], [-4.709, 12.862, 20.389], [-7.275, 12.227, 20.389], [2.254, 17.306, 20.389], [-0.312, 16.671, 20.389], [-2.877, 16.036, 20.389], [-5.442, 15.401, 20.389]]}, "notes_on_the_results": {"known_limit": "The work to part is the strained film's, while the metal's surface energy is the unstrained one. The contact angle, the cap on the work of adhesion and any interface energy therefore mix the two, and may be biased where the strain changes the film's area by over 5%, as it does in this cell. The size of that bias wasn't calculated. The size of a negative barrier is unsure. Such a value says only that this method finds no barrier, with r²SCAN+rVV10's Fermi level above even HSE06's bulk conduction edge. Electrons can then enter the ceramic and bend its bands over 1 to 3 nm, so the value depends on the depth at which it's read, which here is the middle of a thin slab. On TiO₂ and titanates, and less so on NaTaO₃ and WO₃, a negative value may come more from the line-up than from bending, as it depends on which atoms place the edge. Which atoms place the edge correctly wasn't established.", "warnings": ["The ceramic's top, from which the height is taken, is at its highest In, and 0.75 Å above the bare face's. Of the atoms in its outer 1 Å, 4 of 4 In have risen by 0.29 to 0.75 Å and 4 of 12 O have risen by 0.11 to 0.12 Å. The rest have kept their heights within 0.1 Å."]}, "run_times": ["search of a film's placings with PET-MAD (140 atoms): 209 s on 16 vCPUs (AMD EPYC).", "r²SCAN+rVV10 relaxation of a slab, 5 runs (60 to 140 atoms): 92 to 1,986 s each on 16 vCPUs (AMD EPYC, Intel Xeon).", "r²SCAN+rVV10 levels of a slab (140 atoms): 136 s on 16 vCPUs (AMD EPYC)."]}